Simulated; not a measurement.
{"formula": "Ti4Mn3Co", "space_group": "Pmmm", "property": "magnetic ground state among collinear orders", "method": {"name": "r²SCAN", "program": "dft", "known_error": "On metals of V to Ni other than oxides and halides in our tests, it told rightly whether a magnet has a net moment or is an antiferromagnet in 82 of 96, made strong magnets' net moments 14% too large on average, and gave moments to 13 of 22 that have no magnetic order. Its competing phases and elements may have used any of our builds. Put on one zero, their energies agreed within 0.13 meV per atom in nine of ten, but about one magnetic run in fifty ended in another state."}, "notes": ["The moments are spins alone, and a site's is that within a sphere whose radius is about 0.4 of its atom's shortest bond.", "A label such as Ti1 counts that element's sites, in the structure's order.", "Moments that are too large can reverse the polarisation's sign, as they do in iron.", "r²SCAN puts the magnetic metals Cr, Fe and Co too low in energy beside many of their compounds, so one that has been made can seem unstable, most of all where that element is among its competing phases.", "In our tests r²SCAN made most magnetic metals' net moments too large, a few by over half. A weak moment can be several times too large, and even a large one may not be real."], "caution": "Some of these results are doubtful; see the notes after them.", "values": {"magnetic_order": "ferrimagnetic", "kind_of_order_is_decided_in_this_method": true, "net_moment_μB_per_formula_unit": 3.1, "magnetisation_T": 0.33, "site_moments_μB": {"Ti1": -0.88, "Ti2": -0.65, "Ti3": -0.77, "Mn1": 2.46, "Mn2": 1.94, "Co": 1.29}, "spin_polarisation_at_fermi_level_percent": -28, "list_of_orders": [{"order": "the ground state's order (spins opposed in all of the Mn2–Ti1 pairs at 2.59 Å, all of the Mn1–Ti1 pairs at 2.61 Å, all of the Co–Ti2 pairs at 2.61 Å, all of the Mn2–Ti2 pairs at 2.64 Å, none of the Mn1–Mn1 pairs at 4.27 Å and none of the Co–Mn1 pairs at 4.28 Å)", "energy_meV_per_magnetic_atom": 0}, {"order": "Co opposed to Mn (spins opposed in all of the Mn2–Ti1 pairs at 2.59 Å, all of the Mn1–Ti1 pairs at 2.61 Å, none of the Co–Ti2 pairs at 2.61 Å, all of the Mn2–Ti2 pairs at 2.64 Å, none of the Mn1–Mn1 pairs at 4.27 Å and all of the Co–Mn1 pairs at 4.28 Å) (0.3 to 0.7 μB on Ti and 0.9 μB on Co)", "energy_meV_per_magnetic_atom": 27}, {"order": "spins opposed in all of the Mn2–Ti1 pairs at 2.59 Å, all of the Mn1–Ti1 pairs at 2.61 Å, all of the Co–Ti2 pairs at 2.61 Å, half of the Mn2–Ti2 pairs at 2.64 Å, none of the Mn1–Mn1 pairs at 4.27 Å and half of the Co–Mn1 pairs at 4.28 Å (0.2 to 0.8 μB on Ti)", "energy_meV_per_magnetic_atom": 28}]}, "structure": {"cell": {"a": 3.005, "b": 4.265, "c": 8.561}, "sites": [["Ti", "1a", 0, 0, 0], ["Ti", "1c", 0, 0, 0.5], ["Ti", "2r", 0, 0.5, 0.255], ["Mn", "1f", 0.5, 0.5, 0], ["Mn", "2s", 0.5, 0, 0.247], ["Co", "1h", 0.5, 0.5, 0.5]], "relaxed_in": "r²SCAN", "starting_structure": "a calculated one from the Alexandria database"}, "ground_state": {"method": "r²SCAN", "program": "dft", "energy_above_hull_meV_per_atom": 16}, "notes_on_the_results": {"notes": ["By their coarse meshes of k-points, the list's energies can be several meV off.", "The polarisation is averaged over about 0.1 eV, and is negative since it favours the minority spin.", "This is the lowest state found from 36 collinear starts. The list's distances and energies, per Mn or Co atom, are from rougher runs with fewer k-points, on the structure relaxed from parallel spins. Some spins of a parallel start turned over by themselves, so there is no relaxed parallel state to compare with. The list leaves out further states, from +76 up."]}}